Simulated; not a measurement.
{"formula": "BaSi2O5", "space_group": "Pnma", "property": "refractive index and optical absorption", "method": {"name": "r²SCAN by independent particles, moved to HSE06's gap, without excitons, local fields, phonons or spin–orbit coupling", "program": "dft", "known_error": "In our tests on 54 crystals with direct gaps over 1.2 eV, it missed the refractive index measured below the gap by 3% on average, while Abbe numbers were about a quarter too high, and absorption near the edge was often only half the measured."}, "notes": ["The onsets share the error of HSE06's gap. In our tests on 19 crystals other than halides to which it gave over 6 eV, HSE06 missed the measured gap, mostly an edge of absorption, by 0.65 eV on average, and was usually too narrow.", "The remaining notes are on the crystal's structure and ground state.", "The gap in r²SCAN is typically 20 to 30% too narrow, by our tests."], "structure": {"cell": {"a": 13.557, "b": 7.7, "c": 4.633}, "sites": [["Ba", "4c", 0.0437, 0.25, 0.2152], ["Si", "8d", 0.1834, 0.5481, 0.6378], ["O", "4c", 0.3384, 0.25, 0.0448], ["O", "8d", 0.0865, 0.0375, 0.7619], ["O", "8d", 0.219, 0.0541, 0.3459]], "relaxed_in": "r²SCAN", "starting_structure": "a measured one from the Crystallography Open Database"}, "values": {"refractive_index_at_long_wavelengths": 1.61, "electronic_permittivity": 2.58, "refractive_index_at_589_nm": 1.62, "refractive_index_at_589_nm_by_polarisation": {"along a": 1.63, "along b": 1.62, "along c": 1.61}, "birefringence_at_long_wavelengths": 0.023, "birefringence_at_589_nm": 0.023, "abbe_number": 71, "onset_of_direct_absorption_at_1_per_μm_eV": 6.96, "onset_above_band_gap_eV": 0.35, "onset_of_direct_absorption_at_10_per_μm_eV": 8.15, "direct_absorption_at_589_nm_per_μm": 0, "efficiency_of_an_ideal_solar_cell_0.5_μm_thick_by_direct_absorption_percent": 0.0}, "measured": ["Measured: refractive index 1.617 (sanbornite (β, orthorhombic), at 589 nm, single value for biaxial crystal)."], "ground_state": {"method": "r²SCAN", "program": "dft", "energy_above_hull_meV_per_atom": 0, "magnetic_order": "none"}, "notes_on_the_results": {"notes": ["Every transition is moved up by 1.11 eV, which makes the least direct gap 6.78 eV, as in HSE06. The band gap in HSE06 is 6.60 eV, and without phonons nothing is absorbed between the two.", "The transition across r²SCAN's least direct gap, at Γ, is weak: its Kane energy 2|p|²/m is 0.70 eV, as a mean over polarisations (0.00 along a, 2.1 along b and 0.00 along c). The first transition at that point whose mean Kane energy is 1 eV or more lies 1.35 eV higher.", "Some polarisation reaches 1 per μm at 6.80 eV, and at 7.31 eV all of them do, a spread of 0.51 eV. By axis, it is first reached at 7.31 eV along a, 6.80 eV along b and 7.00 eV along c.", "Up to 14 eV, the mean ε₂, smoothed, has peaks of 3.0 at 9.8 eV and 2.7 at 11.1 eV."]}, "run_times": {"this_property": ["HSE06 single point with band energies (32 atoms, 18 k-points, bands at 1 k-point): 2.3 min on 16 vCPUs (Intel Xeon).", "r²SCAN single point with independent-particle optics, 2 runs (32 atoms, 32 k-points): 25 s (1 k-point for the optics, 89 empty bands) and 16 min (128 empty bands) on 4 vCPUs (AMD EPYC).", "Together these used 1.7 vCPU-hours."]}}